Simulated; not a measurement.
{"formula": "Zn4Be3Si3O12S", "space_group": "P-43n", "property": "piezoelectric response", "method": {"name": "r²SCAN, from the Berry phases and stresses of strained cells, the Born charges and the vibrations at Γ, at 0 K", "program": "dft", "known_error": "In our tests of r²SCAN on three crystals like wurtzite, d₃₃ was 2 to 20% from the measured one, and a soft crystal's coefficients, or those whose electrons' and atoms' parts largely cancel, can be much further off."}, "notes": ["The coefficients are the independent ones of one domain, in Voigt's notation, with x along a and y in the plane of a and b. e is for a held strain, and d for a free crystal. Both change sign in the inverted crystal.", "The remaining notes are on the crystal's structure and ground state.", "The gap in r²SCAN is typically 20 to 30% too narrow, by our tests."], "caution": "Some of these results are doubtful; see the notes after them.", "values": {"largest_longitudinal_e_C_per_m2": 0.08, "largest_longitudinal_d_pC_per_N": 0.6, "largest_shear_d_pC_per_N": 1.0, "size_of_hydrostatic_d_pC_per_N": 0.0, "largest_longitudinal_g_mV_m_per_N": 10.3, "largest_thickness_coupling_k2_percent": 0.0, "largest_shear_thickness_coupling_k2_percent": 0.1, "largest_clamped_film_e31f_C_per_m2": 0.07, "largest_harvesting_figure_GPa": 0.09, "e_C_per_m2": {"e14": 0.07}, "d_pC_per_N": {"d14": 1.0}, "elastic_constants_GPa": {"C11": 203, "C12": 103, "C44": 66.5}}, "structure": {"cell": {"a": 8.102}, "sites": [["Zn", "8e", 0.1657, 0.1657, 0.1657], ["Be", "6c", 0.25, 0.5, 0], ["Si", "6d", 0.25, 0, 0.5], ["O", "24i", 0.0941, 0.3622, 0.6378], ["S", "2a", 0, 0, 0]], "relaxed_in": "r²SCAN", "starting_structure": "a calculated one from the Materials Project"}, "ground_state": {"method": "r²SCAN", "program": "dft", "energy_above_hull_meV_per_atom": 0, "magnetic_order": "none"}, "notes_on_the_results": {"notes": ["The longitudinal e is largest in size along [111], at +0.08 C/m². Of that, −0.22 comes from the electrons with the atoms held, and +0.30 from the atoms' shifts, to which the vibration at 916 cm⁻¹ (64% O and 35% Si, by kinetic energy) gives +0.35.", "A plate's most nearly longitudinal thickness vibration has a coupling k² of under 0.1%, however the plate is cut. A shear thickness vibration's k² is up to 0.1%, with the normal along [110]. Its motion is along (x, y, z) = (0.00, 0.00, 1.00), with an e of 0.07 C/m² in size and a stiffness at zero field of 66.5 GPa. The static permittivity along that normal is 6.4.", "In a film that its substrate holds in the plane, the transverse coefficient e₃₁,f, which is the charge on its faces for a stretch in the plane, is up to 0.07 C/m² in size, with the film's normal along (x, y, z) = (0.50, 0.50, 0.71). With that normal, e₃₁,f is −0.07 C/m² for a stretch along (x, y, z) = (0.71, −0.71, 0.00), against −0.05 for one across that. Of the −0.07, +0.21 comes from the electrons with the atoms held, and −0.28 from the atoms' shifts, to which the vibration at 916 cm⁻¹ (64% O and 35% Si, by kinetic energy) gives −0.33. The harvesting figure e₃₁,f²/ε is up to 0.09 GPa, with the normal along (x, y, z) = (0.50, 0.50, 0.71), where the film's relative permittivity is 6.4.", "In size, the largest longitudinal d is 0.6 pC/N, along [111]. The largest voltage coefficient g of a plate with electrodes on its faces, which is d over the free crystal's permittivity, both along its normal, is 10.3 mV m/N, along [111]. The largest shear coefficient of any cut is 1.0 pC/N in size, with the field along [001], and the shear in the plane normal to the field. The crystal isn't polar, so an equal pressure on all sides gives no polarisation.", "No total e here reaches 0.1 C/m², and two programs' values can differ by 0.02 C/m², so e and the figures that follow from it are rough."]}, "run_times": {"this_property": ["r²SCAN DFPT Γ-point phonons, permittivity and Born charges with their ground state (46 atoms, 3×3×3 k-mesh, further k-points of its own for the field's response): 85 s on 16 vCPUs (AMD EPYC).", "r²SCAN single point with Berry-phase polarisation, 3 runs (46 atoms, 3×3×3 k-mesh): 15 to 29 s each on 4 vCPUs (AMD EPYC), summing to 71 s.", "Together these used 27 vCPU-minutes."]}}